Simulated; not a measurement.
{"formula": "Ag2MnF8", "space_group": "P-3m1", "property": "Bader charges", "method": {"name": "r²SCAN+U (U = 1.7 eV on Mn), with Bader's analysis of the density", "program": "our DFT code", "known_error": "In our tests on over 100 crystals, our DFT code's and VASP's mean charges of an element differed by 0.01 e in the median, and by about 0.3 e at most, in perchlorates, where our DFT code's match a calculation with all the electrons."}, "notes": ["A Bader charge is not an oxidation state: in a salt it's usually smaller, and in an alloy it also counts how the atoms share the space.", "Our own script averages the atoms' charges, and gives any maximum of the density on a bond between two like atoms of a non-metal or metalloid to those atoms.", "The remaining notes are on the crystal's structure and ground state.", "r²SCAN+U can choose the wrong magnetic order, or give one to a crystal that really has none."], "caution": "The crystal's structure or ground state is in some doubt; see the notes after the results.", "structure": {"cell": {"a": 6.419, "c": 4.142}, "sites": [["Ag", "2d", "1/3", "2/3", 0.2127], ["Mn", "1a", 0, 0, 0], ["F", "2d", "1/3", "2/3", 0.715], ["F", "6i", 0.1354, 0.8646, 0.2422]], "relaxed_in": "r²SCAN+U (U = 1.7 eV on Mn)", "starting_structure": "a calculated one from the Alexandria database"}, "values": {"mean_charges_e": {"Ag": 1.32, "Mn": 2.28, "F": -0.62}, "mean_basin_volumes_Å3": {"Ag": 17.1, "Mn": 6.2, "F": 13.4}}, "ground_state": {"method": "r²SCAN+U", "program": "our DFT code", "energy_above_hull_meV_per_atom": 76, "magnetic_order": "antiferromagnetic"}, "notes_on_the_results": {"notes": ["The remaining notes are on the crystal's structure and ground state.", "Another structure of this formula, one from Alexandria in space group C2/m, lies 37 meV per atom below the crystal.", "The crystal has moments on Ag, which has no U, and in our tests on such compounds the gap in r²SCAN+U was typically a third of HSE06's."]}, "run_times": {"this_property": ["Our DFT code, r²SCAN+U single point with Bader charges (22 atoms, 144 k-points, spin-polarised): 23 s on 16 vCPUs (AMD EPYC)."]}}